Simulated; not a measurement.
{"formula": "Mg3FeAl12Si4O24(BO3)4", "space_group": "Pm", "property": "surface energy and band edges", "of": {"face": "(0 0 1)", "terminations": ["half a plane of O, with O at 0.22 Å, Al at 0.75 Å and O at 1.14 Å beneath it as cut", "half a plane of O, with 2 O at 0.52 Å and FeO at 1.03 Å beneath it as cut"]}, "method": {"name": "r²SCAN+U (U = 2.5 eV on Fe) on a slab", "program": "dft"}, "notes": ["The cut leaves half of one plane on each side, and a face that ends in a whole plane can have very different values.", "The cut breaks 6.7 Al–O (1.83 to 1.97 Å), 1.7 Fe–O (2.21 Å), 1.7 Mg–O (2.05 Å) and 0.8 Si–O (1.63 Å) bonds per nm², for the two new faces together.", "The slab's two sides differ, so its energy and stress are their means, and any pair of numbers is in the order of the terminations.", "With a U, the d or f electrons at a face may have several states, and no other was sought.", "The slab is bare and stoichiometric. A learned potential (PET-OMat) chose its cut.", "The remaining notes are on the crystal's structure and ground state.", "In our tests on oxides, the gap in r²SCAN with a U missed measured ones by 0.5 eV on average, and was about as often too wide as too narrow.", "r²SCAN+U can choose the wrong magnetic order, or give one to a crystal that really has none."], "caution": "Some of these results are doubtful; see the notes after them.", "structure": {"cell": {"a": 10.348, "b": 5.759, "c": 11.003, "beta": 90.19}, "sites": [["Mg", "1a", 0.0004, 0, -0.0007], ["Mg", "1a", 0.3147, 0, 0.5004], ["Mg", "1b", 0.4995, 0.5, 0.9381], ["Fe", "1b", 0.8077, 0.5, 0.4364], ["Al", "1a", 0.1339, 0, 0.7716], ["Al", "1a", 0.1821, 0, 0.2712], ["Al", "1b", 0.6344, 0.5, 0.1651], ["Al", "1b", 0.6811, 0.5, 0.6694], ["Al", "2c", 0.4085, 0.2498, 0.2195], ["Al", "2c", 0.4069, 0.2499, 0.7199], ["Al", "2c", 0.909, 0.2499, 0.2171], ["Al", "2c", 0.9075, 0.2497, 0.7191], ["Si", "1a", 0.3415, 0, 0.9564], ["Si", "1a", 0.975, 0, 0.4552], ["Si", "1b", 0.4709, 0.5, 0.4833], ["Si", "1b", 0.8414, 0.5, 0.9817], ["B", "1a", 0.6576, 0, 0.2197], ["B", "1a", 0.6582, 0, 0.7205], ["B", "1b", 0.1562, 0.5, 0.7187], ["B", "1b", 0.1598, 0.5, 0.2177], ["O", "1a", 0.0276, 0, 0.195], ["O", "1a", 0.1335, 0, 0.4308], ["O", "1a", 0.183, 0, 0.9312], ["O", "1a", 0.2887, 0, 0.6975], ["O", "1a", 0.3618, 0, 0.3197], ["O", "1a", 0.3826, 0, 0.0995], ["O", "1a", 0.5282, 0, 0.7164], ["O", "1a", 0.7874, 0, 0.215], ["O", "1a", 0.9327, 0, 0.5979], ["O", "1a", 0.9548, 0, 0.8186], ["O", "1b", 0.03, 0.5, 0.2198], ["O", "1b", 0.2861, 0.5, 0.723], ["O", "1b", 0.4334, 0.5, 0.3396], ["O", "1b", 0.4551, 0.5, 0.1192], ["O", "1b", 0.5256, 0.5, 0.7425], ["O", "1b", 0.629, 0.5, 0.5105], ["O", "1b", 0.6827, 0.5, 0.0057], ["O", "1b", 0.7908, 0.5, 0.2361], ["O", "1b", 0.8602, 0.5, 0.6215], ["O", "1b", 0.8821, 0.5, 0.839], ["O", "2c", 0.0882, 0.295, 0.7177], ["O", "2c", 0.228, 0.2951, 0.2177], ["O", "2c", 0.4, 0.2276, 0.8905], ["O", "2c", 0.413, 0.2724, 0.5491], ["O", "2c", 0.5893, 0.2051, 0.2207], ["O", "2c", 0.7265, 0.2045, 0.7214], ["O", "2c", 0.9004, 0.2715, 0.0467], ["O", "2c", 0.9184, 0.228, 0.3873]], "relaxed_in": "r²SCAN+U (U = 2.5 eV on Fe)", "starting_structure": "a calculated one from the Materials Project", "slab": {"atoms": 240, "thickness_A": 22.0, "surface_cell": {"a": 10.35, "b": 11.52, "gamma": 90.0}}}, "values": {"mean_surface_energy_J_per_m2": null, "ionisation_energy_eV": null, "electron_affinity_eV": null}, "ground_state": {"method": "r²SCAN+U", "program": "dft", "energy_above_hull_meV_per_atom": 0, "magnetic_order": "antiferromagnetic"}, "notes_on_the_results": {"notes": ["Those differ slightly, which adds to the error of any difference between the runs, and can by itself fail a check.", "As cut, the slab has an electric field inside, from a polar cut or from charge that passes between its sides, and it wasn't relaxed. Another termination of this face needn't have one. Such a field tilts a slab's levels, and makes its energy depend on its thickness. So its figures are unreliable, and none is given as a value."], "on_the_method": {"known_error": "None applies, since it gives no value."}}, "run_times": {"this_property": ["The learned potential PET-OMat, first guess at the structure, which DFT may not use (120 atoms): 59 s on 4 vCPUs (AMD EPYC).", "The learned potential PET-OMat, screening and relaxations of candidate slabs, 4 runs: from 8 s (at most 96 atoms) to 10 min (at most 200 atoms, 1 face) on 16 vCPUs (AMD EPYC), summing to 18 min.", "r²SCAN+U single point, 2 runs (240 atoms, 4 k-points, spin-polarised, cell with vacuum): 16 to 42 min each on 32 vCPUs (Intel Xeon).", "r²SCAN+U single point, 4 runs (spin-polarised): from 50 s (120 atoms, 12 k-points) to 8.6 min (120 atoms, 180 k-points) on 16 vCPUs (AMD EPYC), summing to 16 min.", "r²SCAN+U single point, 2 runs (240 atoms, 30 k-points, spin-polarised, cell with vacuum): 51 to 69 min each on 32 vCPUs (Intel Xeon).", "r²SCAN+U single point with band energies, 2 runs (120 atoms, bands at 1 k-point, spin-polarised): 51 s (4 k-points) and 61 s (8 k-points) on 16 vCPUs (Intel Xeon).", "HSE06 single point with band energies (120 atoms, 4 k-points, bands at 1 k-point, spin-polarised): 97 s on 32 vCPUs (AMD EPYC).", "Together these used 105 vCPU-hours.", "These runs were for 3 cuts of its faces together."]}}